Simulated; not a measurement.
{"material": "amorphous P₀.₈Ta₀.₂O₂.₅ on 4H-SiC", "family": "amorphous insulators on GaN and silicon carbide", "design": {"channel": "4H-SiC", "host": "P", "guest": "Ta", "share": 0.2, "nitrogen": 0}, "what": "one cell of amorphous P₀.₈Ta₀.₂O₂.₅", "formula": "Ta6O75P24", "method": "Quenched from the melt with the learned potential PET-MAD, which also gave the vibrations, and relaxed with its cell in r²SCAN (our DFT code). The gap with vibrations is from one snapshot, so its difference from the gap at rest is noisy. A gap is at Γ. It passes over one filled level for every 20 anions, and up to as many empty ones that are spread over fewer than ten atoms. The optical permittivity is from r²SCAN in VASP.", "check_against_measurements": {"summary": "Barriers for holes were compared with 18 photoemission values from three groups, mostly of simple oxides on GaN. A change of insulator within one group's values was 0.63 eV off, against 1.03 eV for predicting no change, but among the metal oxides alone it was hardly better than predicting no change. Barriers for electrons failed the same check (1.6 eV off, no better than no change), and oxynitrides, the interface's own dipole and the other properties are unchecked.", "properties": {"barrier for holes": {"bar": "missed, with an error in a change of 0.63 eV, where 0.5 was allowed and predicting no change gives 1.03", "least_change_taken_as_resolved": "0.65 eV"}}, "failed": {"barrier for electrons": "an error in a change of 1.63 eV, against a bar of 0.50 and 1.60 for predicting no change"}}, "known_limit": "Against 12 measured cases on GaN and SiC, ten of this method's conduction edges were within about 0.8 eV, as often high as low. MgO's was about 3 eV too low, and that of an oxide of Al and Ti 1.5 eV too high. So a change in the barrier for electrons between insulators was no better than predicting none.", "caveats": ["By our own rule, a cell is partly crystallised if its cations' strongest Bragg peak is over half a perfect crystal's. Glassy ones have 0.15 to 0.4 of it, and some lie between.", "The hybrid's gaps of these glasses can miss those of real films by about 2 eV either way. Silica's is 9.9 eV against a measured 8.9 (Afanas'ev and Stesmans, 2000), and MgO's barriers on GaN are 2.3 eV for holes and 0.1 for electrons, against a measured 1.2 and 2.8 (Supardan and colleagues, 2019)."], "quench_ps": 14.1, "partly_crystallised": false, "density_g_cm3": 2.644, "optical_permittivity_zz": 2.077, "gap_ev": {"r2scan": 3.889, "hse06": 5.086, "dielectric_dependent_pbe0": 8.181, "dielectric_dependent_pbe0_with_vibrations": 8.1}, "cations": {"P": {"anions_around": 4.0, "median_bond_angstrom": 1.56}, "Ta": {"anions_around": 6.0, "median_bond_angstrom": 2.004}}, "largest_force_left_ev_angstrom": 0.316, "structure_from_learned_potential": {"lattice_angstrom": [[12.503, 0.0, 0.0], [0.0, 12.503, 0.0], [0.0, 0.0, 12.503]], "sites_fractional": [["O", 0.4128, 0.4587, 0.3138], ["P", 0.7607, 0.6527, 0.1204], ["Ta", 0.2241, 0.6685, 0.111], ["O", 0.7614, 0.9153, 0.544], ["P", 0.0681, 0.8789, 0.0761], ["P", 0.9816, 0.2726, 0.4556], ["O", 0.9651, 0.714, 0.2422], ["O", 0.2687, 0.5008, 0.5442], ["O", 0.8607, 0.0614, 0.434], ["O", 0.1466, 0.7416, 0.5986], ["O", 0.9595, 0.8978, 0.0424], ["O", 0.8806, 0.7367, 0.44], ["O", 0.6506, 0.1577, 0.2034], ["Ta", 0.5375, 0.045, 0.2262], ["O", 0.841, 0.0749, 0.6379], ["O", 0.1792, 0.5822, 0.2297], ["P", 0.3482, 0.9132, 0.7685], ["Ta", 0.9199, 0.621, 0.3333], ["P", 0.7189, 0.8548, 0.2249], ["P", 0.1115, 0.5235, 0.3182], ["O", 0.3699, 0.3154, 0.5072], ["O", 0.3437, 0.6771, 0.5974], ["O", 0.386, 0.2199, 0.6791], ["O", 0.1043, 0.7593, 0.0843], ["O", 0.429, 0.1659, 0.2054], ["P", 0.7299, 0.0046, 0.6277], ["P", 0.9181, 0.0698, 0.5397], ["O", 0.6883, 0.9682, 0.7286], ["O", 0.2561, 0.0908, 0.9415], ["O", 0.5928, 0.4406, 0.4146], ["O", 0.5425, 0.2524, 0.5802], ["O", 0.8052, 0.5013, 0.3927], ["O", 0.9863, 0.1755, 0.5412], ["O", 0.5429, 0.2883, 0.0969], ["O", 0.027, 0.2323, 0.3471], ["P", 0.6624, 0.2171, 0.5591], ["O", 0.9561, 0.0624, 0.2185], ["P", 0.3483, 0.535, 0.9958], ["Ta", 0.8786, 0.885, 0.4412], ["O", 0.6451, 0.9315, 0.1711], ["O", 0.5503, 0.6102, 0.3287], ["O", 0.3058, 0.857, 0.6618], ["O", 0.6939, 0.3492, 0.2307], ["Ta", 0.732, 0.3771, 0.3732], ["P", 0.1459, 0.1844, 0.3196], ["O", 0.0559, 0.3527, 0.5077], ["O", 0.7721, 0.7825, 0.139], ["O", 0.3629, 0.2353, 0.0198], ["O", 0.0705, 0.603, 0.4032], ["P", 0.6661, 0.2605, 0.1368], ["O", 0.6269, 0.6428, 0.1406], ["O", 0.2229, 0.5493, 0.0035], ["O", 0.1069, 0.9253, 0.1894], ["O", 0.5608, 0.0287, 0.3605], ["O", 0.7928, 0.9004, 0.3072], ["P", 0.4588, 0.192, 0.0878], ["O", 0.7984, 0.5993, 0.2223], ["P", 0.1683, 0.0062, 0.9044], ["P", 0.3843, 0.8283, 0.2577], ["O", 0.6584, 0.0895, 0.5637], ["O", 0.2126, 0.113, 0.709], ["O", 0.3833, 0.8075, 0.3721], ["P", 0.3222, 0.7169, 0.8695], ["O", 0.4153, 0.9366, 0.2116], ["O", 0.3984, 0.8079, 0.8296], ["O", 0.2404, 0.9281, 0.8316], ["O", 0.1848, 0.2154, 0.2155], ["O", 0.3987, 0.4327, 0.9798], ["O", 0.1607, 0.2684, 0.9957], ["O", 0.4213, 0.5064, 0.6814], ["P", 0.0358, 0.9949, 0.2682], ["O", 0.4066, 0.1141, 0.5017], ["P", 0.4936, 0.5049, 0.3829], ["O", 0.183, 0.4354, 0.3643], ["O", 0.285, 0.2598, 0.8357], ["O", 0.2064, 0.2217, 0.4214], ["O", 0.4774, 0.7514, 0.1986], ["O", 0.0679, 0.0409, 0.8604], ["O", 0.453, 0.5621, 0.4876], ["O", 0.3751, 0.6092, 0.093], ["O", 0.9767, 0.9621, 0.5502], ["O", 0.8707, 0.3078, 0.4305], ["O", 0.1623, 0.9329, 0.0074], ["P", 0.2499, 0.7435, 0.6495], ["P", 0.4253, 0.2131, 0.5581], ["P", 0.3728, 0.5523, 0.5868], ["O", 0.7437, 0.2697, 0.0518], ["O", 0.6501, 0.77, 0.2951], ["O", 0.2116, 0.3066, 0.6488], ["O", 0.5085, 0.0924, 0.0447], ["O", 0.7363, 0.2705, 0.6312], ["O", 0.7884, 0.6208, 0.0136], ["O", 0.2655, 0.7514, 0.968], ["P", 0.5719, 0.6893, 0.2398], ["P", 0.2658, 0.216, 0.7177], ["O", 0.1256, 0.0593, 0.3366], ["O", 0.0005, 0.9091, 0.3505], ["P", 0.2555, 0.2187, 0.9535], ["O", 0.4232, 0.9992, 0.7571], ["Ta", 0.2212, 0.3572, 0.5003], ["O", 0.2881, 0.7824, 0.1934], ["O", 0.6764, 0.2454, 0.4393], ["O", 0.0046, 0.4879, 0.2696], ["O", 0.2445, 0.6983, 0.7717], ["O", 0.383, 0.6123, 0.8902]]}, "structure_after_r2scan": {"lattice_angstrom": [[12.836, -0.044, -1.011], [-0.044, 12.574, 0.004], [-1.011, 0.004, 11.866]], "sites_fractional": [["O", 0.4345, 0.4917, 0.3523], ["P", 0.6741, 0.6437, 0.1477], ["Ta", 0.2074, 0.6788, 0.0975], ["O", 0.797, 0.9302, 0.5263], ["P", 0.0586, 0.8882, 0.0125], ["P", 0.9992, 0.2725, 0.4398], ["O", 0.9282, 0.7105, 0.2064], ["O", 0.2939, 0.4847, 0.53], ["O", 0.885, 0.0701, 0.4089], ["O", 0.1704, 0.7369, 0.5801], ["O", 0.9588, 0.907, 0.9415], ["O", 0.9003, 0.7472, 0.4255], ["O", 0.61, 0.1581, 0.2989], ["Ta", 0.5023, 0.0407, 0.2916], ["O", 0.8919, 0.088, 0.6246], ["O", 0.1356, 0.5916, 0.1913], ["P", 0.3688, 0.909, 0.7797], ["Ta", 0.9112, 0.6277, 0.3165], ["P", 0.6734, 0.8592, 0.2368], ["P", 0.0915, 0.5334, 0.2891], ["O", 0.3825, 0.3067, 0.4533], ["O", 0.3601, 0.6599, 0.6074], ["O", 0.418, 0.1739, 0.6098], ["O", 0.0937, 0.7697, 0.0312], ["O", 0.3812, 0.2245, 0.2], ["P", 0.7825, 0.0158, 0.6178], ["P", 0.9546, 0.0741, 0.5237], ["O", 0.7606, 0.9791, 0.726], ["O", 0.2691, 0.0927, 0.9222], ["O", 0.6237, 0.4637, 0.4617], ["O", 0.5629, 0.2393, 0.5133], ["O", 0.8316, 0.5086, 0.425], ["O", 0.029, 0.1749, 0.5266], ["O", 0.5522, 0.2727, 0.1282], ["O", 0.0055, 0.2362, 0.3166], ["P", 0.6699, 0.2157, 0.6055], ["O", 0.9192, 0.0494, 0.1532], ["P", 0.3479, 0.5437, 0.0322], ["Ta", 0.8954, 0.894, 0.4174], ["O", 0.5871, 0.9315, 0.191], ["O", 0.5544, 0.6452, 0.4295], ["O", 0.3388, 0.8434, 0.665], ["O", 0.6888, 0.3392, 0.2901], ["Ta", 0.754, 0.3913, 0.4314], ["P", 0.1073, 0.194, 0.2628], ["O", 0.0838, 0.354, 0.4807], ["O", 0.6868, 0.7726, 0.1447], ["O", 0.3978, 0.233, 0.9845], ["O", 0.0728, 0.6125, 0.3814], ["P", 0.6546, 0.2334, 0.2138], ["O", 0.5711, 0.6336, 0.2173], ["O", 0.2259, 0.5606, 0.9903], ["O", 0.0786, 0.9285, 0.1413], ["O", 0.5709, 0.9651, 0.3998], ["O", 0.7784, 0.9053, 0.2878], ["P", 0.4459, 0.2022, 0.1119], ["O", 0.7606, 0.6028, 0.2392], ["P", 0.1831, 0.0095, 0.8659], ["P", 0.3461, 0.8357, 0.3032], ["O", 0.7034, 0.1051, 0.5552], ["O", 0.2471, 0.079, 0.637], ["O", 0.3308, 0.823, 0.4205], ["P", 0.3408, 0.7225, 0.8941], ["O", 0.3736, 0.9432, 0.256], ["O", 0.4171, 0.8124, 0.8652], ["O", 0.2573, 0.9243, 0.8155], ["O", 0.1075, 0.229, 0.1476], ["O", 0.3977, 0.4414, 0.0381], ["O", 0.2093, 0.2881, 0.8892], ["O", 0.3925, 0.4938, 0.735], ["P", 0.0086, 0.9941, 0.2146], ["O", 0.4253, 0.1176, 0.4074], ["P", 0.5184, 0.5199, 0.4444], ["O", 0.1748, 0.448, 0.3285], ["O", 0.3488, 0.2086, 0.7835], ["O", 0.1983, 0.2299, 0.3583], ["O", 0.4495, 0.7634, 0.2797], ["O", 0.0947, 0.0467, 0.7859], ["O", 0.4881, 0.5266, 0.5678], ["O", 0.3548, 0.6185, 0.1378], ["O", 0.0084, 0.9651, 0.5354], ["O", 0.8885, 0.3047, 0.4417], ["O", 0.1601, 0.9463, 0.9736], ["P", 0.2742, 0.7348, 0.6464], ["P", 0.4452, 0.2058, 0.491], ["P", 0.3809, 0.5342, 0.62], ["O", 0.741, 0.1969, 0.1604], ["O", 0.6447, 0.7836, 0.3395], ["O", 0.2535, 0.2783, 0.5987], ["O", 0.4772, 0.0858, 0.1127], ["O", 0.6533, 0.2169, 0.7222], ["O", 0.6485, 0.5984, 0.0357], ["O", 0.277, 0.7646, 0.978], ["P", 0.5502, 0.7049, 0.3164], ["P", 0.307, 0.1772, 0.6564], ["O", 0.0996, 0.0697, 0.285], ["O", 0.9907, 0.9132, 0.3091], ["P", 0.2958, 0.215, 0.8962], ["O", 0.4415, 0.9961, 0.7802], ["Ta", 0.2372, 0.3544, 0.4543], ["O", 0.2609, 0.7823, 0.2122], ["O", 0.7424, 0.3017, 0.5652], ["O", 0.9792, 0.4926, 0.2491], ["O", 0.2712, 0.6954, 0.7763], ["O", 0.4014, 0.6226, 0.9395]]}, "run_times": ["r²SCAN and HSE06 on the channel's crystal in our DFT code (8 atoms): 8 s on 16 vCPUs (Intel Xeon).", "melt, quench and vibrations of the glass with PET-MAD, 6 runs (105 atoms): 1,913 to 1,965 s each on 4 vCPUs (AMD EPYC).", "r²SCAN relaxation of the glass in our DFT code, 6 runs (105 atoms): 298 to 914 s each on 16 vCPUs (AMD EPYC, Intel Xeon).", "levels of the glass in our DFT code, once with HSE06 and twice with dielectric-dependent PBE0, 6 runs (105 atoms): 235 to 437 s each on 16 vCPUs (AMD EPYC, Intel Xeon).", "melt and quench of the insulator on the channel with PET-MAD, 10 runs (285 atoms): 1,349 to 1,845 s each on 16 vCPUs (AMD EPYC).", "r²SCAN relaxation of the stack in our DFT code, 10 runs (381 atoms): 317 to 1,799 s each on 16 vCPUs (Intel Xeon)."]}